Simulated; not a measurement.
{"formula": "Mn3WO6", "space_group": "R-3", "property": "lattice thermal conductivity", "of": {"temperature_K": 300}, "method": {"name": "the phonons' Boltzmann equation with three-phonon, four-phonon and isotope scattering but none by spins, and wave-like tunnelling between branches, on forces from r²SCAN+U", "program": "The DFT code, phono3py 4.13 and FourPhonon 1.3, with our own scripts for the force constants", "known_error": "In our test of r²SCAN near 300 K on 7 crystals with such strongly damped phonons, it was typically a factor of 1.4 from the measured value, and mostly too low. None of those was a metal or a magnet, or held hydrogen."}, "notes": ["The conductivity is a mean over directions, for the perfect lattice as it is at 0 K, whether or not that survives to this temperature.", "The force constants were fitted to the forces in 70 randomly displaced supercells, with Born charges found by perturbation theory with PBEsol+U, on the crystal as relaxed in that, with a U of 3.9 eV on Mn and 6.2 eV on W.", "The strongest bonds set the cubic forces' share, which says little of a loosely held atom.", "The carriers' medians are weighted by the heat that each mode carries, and that of the free path needn't be the product of the other two. These medians follow whichever modes still carry the heat, so more scattering can raise them.", "Branches are counted from the lowest at each wavevector.", "The phonons' mesh has 375 wavevectors, and a listed mode's share of the heat is that of all its equivalent wavevectors together. The modes nearest Γ also stand for the longer waves that the mesh misses, so their shares, and those of the lowest frequencies, depend on the mesh.", "Tunnelling between branches is in the conductivity, and is left out of the shares of the heat and of the medians.", "The grains' walls are taken to scatter every phonon. The values by axis within one grain have the bulk crystal's tunnelling.", "An element's sites are numbered in the order in which the structure lists them.", "The heat capacity and the diffusivity too are the vibrations' alone.", "Wavevectors q are in the reciprocal axes of the conventional cell.", "The values leave out spin–orbit coupling.", "The remaining notes are on the crystal's structure and ground state.", "In our tests on oxides of divalent Mn or Ni, the gap in r²SCAN with a U was mostly too narrow, by up to 1.8 eV.", "r²SCAN+U can choose the wrong magnetic order, or give one to a crystal that really has none."], "caution": "Some of these results are doubtful; see the notes after them.", "values": {"conductivity_W_per_m_K": 2.0, "conductivity_by_axis_W_per_m_K": {"a": 2.1, "b": 2.1, "c": 1.8}, "isotopically_pure_conductivity_W_per_m_K": 2.0, "conductivity_in_100_nm_grains_W_per_m_K": 1.8, "conductivity_by_axis_within_one_100_nm_grain_W_per_m_K": {"a": 1.9, "b": 1.9, "c": 1.6}, "frequency_below_which_heat_is_carried_in_100_nm_grains_cm-1": {"50%": 58, "90%": 237}, "percent_of_heat_by_the_lowest_three_branches_in_100_nm_grains": 66, "lattice_thermal_diffusivity_mm2_per_s": 0.73, "isochoric_heat_capacity_MJ_per_m3_K": 2.78, "heat_carriers": {"median_free_path_nm": 16, "median_speed_km_per_s": 2.6, "median_lifetime_ps": 4.9, "percent_of_heat_capacity_that_carries_half_the_heat": 0.49}, "frequency_below_which_heat_is_carried_cm-1": {"50%": 50, "90%": 201}, "percent_of_heat_by_frequency_cm-1": {"0 to 50": 45, "50 to 100": 35, "100 to 150": 6, "150 to 200": 4, "200 to 250": 3, "250 to 300": 1, "300 to 350": 1, "over 350": 5}, "percent_of_heat_by_branch": {"1": 20, "2": 33, "3": 19, "4": 4, "5": 4, "6": 4, "7 to 60": 17}, "modes_that_carry_the_most_heat": [{"branch": 2, "at": "q = (1/5, 0, 0)", "equivalent_wavevectors": 6, "frequency_cm-1": 28, "speed_km_per_s": 3.1, "lifetime_ps": 25, "percent_of_heat": 9.7}, {"branch": 3, "at": "q = (1/5, 0, 0)", "equivalent_wavevectors": 6, "frequency_cm-1": 50, "speed_km_per_s": 5.5, "lifetime_ps": 6.2, "percent_of_heat": 7.6}, {"branch": 3, "at": "q = (0, 1/5, 1/5)", "equivalent_wavevectors": 6, "frequency_cm-1": 62, "speed_km_per_s": 5.3, "lifetime_ps": 4.3, "percent_of_heat": 3.8}, {"branch": 2, "at": "q = (0, 0, 1/5)", "equivalent_wavevectors": 2, "frequency_cm-1": 19, "speed_km_per_s": 3.0, "lifetime_ps": 38, "percent_of_heat": 3.3}, {"branch": 1, "at": "q = (0, 0, 1/5)", "equivalent_wavevectors": 2, "frequency_cm-1": 19, "speed_km_per_s": 3.0, "lifetime_ps": 38, "percent_of_heat": 3.3}, {"branch": 1, "at": "q = (1/5, 0, 1/5)", "equivalent_wavevectors": 6, "frequency_cm-1": 27, "speed_km_per_s": 2.6, "lifetime_ps": 14, "percent_of_heat": 3.0}, {"branch": 2, "at": "q = (1/5, 0, 1/5)", "equivalent_wavevectors": 6, "frequency_cm-1": 32, "speed_km_per_s": 3.1, "lifetime_ps": 9.4, "percent_of_heat": 2.9}, {"branch": 3, "at": "q = (1/5, 0, 1/5)", "equivalent_wavevectors": 6, "frequency_cm-1": 60, "speed_km_per_s": 5.2, "lifetime_ps": 3.1, "percent_of_heat": 2.7}], "heat_capacity_weighted_anharmonic_linewidth_percent_of_frequency": 6.0, "cubic_forces_at_classical_thermal_displacements_percent_of_harmonic": 17, "four_phonon_percent_of_heat_carrying_phonons_scattering": 11, "tunnelling_percent_of_conductivity": 33}, "structure": {"cell": {"a": 8.89, "c": 10.475}, "sites": [["Mn", "18f", 0.039, 0.2684, 0.2103], ["W", "3a", 0, 0, 0], ["W", "3b", 0, 0, 0.5], ["O", "18f", 0.0194, 0.1817, 0.8893], ["O", "18f", 0.0257, 0.1929, 0.3996]], "relaxed_in": "r²SCAN+U (U = 1.7 eV on Mn and 3 eV on W)", "starting_structure": "a measured one from the Crystallography Open Database"}, "ground_state": {"method": "r²SCAN+U", "program": "dft", "energy_above_hull_meV_per_atom": 14, "magnetic_order": "ferrimagnetic", "kind_of_order_is_decided_in_this_method": false}, "notes_on_the_results": {"notes": ["The forces are those of the ferrimagnetic state that was calculated, at 0 K. Its spins then have less symmetry than the crystal, so the fit averages the force constants over their domains, and misses the harmonic forces by 0.5%. Heat that the spins carry is left out, and so is their scattering of phonons. That scattering would lower the lattice's part, above all where the spins are disordered. In our test at 300 K, MnF₂, MnO and MnTe, and NiO and Fe₂O₃ with a U, came out at 0.7 to 1.4 times their measured conductivities, but Cr₂O₃ at 3.4 times.", "The conductivity would be 9% higher without four-phonon scattering, and unchanged in the relaxation-time approximation.", "Our own correction for the longest sound waves, which phono3py's mesh samples poorly, gives 12% of the conductivity.", "Tunnelling isn't calculated again for the mean values without four-phonon scattering, with one isotope of each element and in grains, but is held at 0.67 W/(m K).", "By the fitted force constants, the lowest optical mode at Γ is 77 cm⁻¹, with 55% of its kinetic energy on W (29% on W1 and 26% on W2), 35% on Mn and 10% on O; and the lowest mode of the waves that double the cell, at q = (0, 1/2, 1), is 53 cm⁻¹, with 57% of its kinetic energy on W (44% on W2 and 13% on W1) and 33% on Mn.", "At 300 K its phonons are strongly damped. Heat then also shifts their frequencies, which is left out, and can change the value by a third or more.", "A separate calculation of its harmonic spectrum, by frozen waves, found no imaginary mode at its own wavevectors.", "The remaining notes are on the crystal's structure and ground state.", "The magnetic order is undecided, since the lowest states are too close to rank with confidence.", "The gap depends on the order: in r²SCAN+U and on the same k-points, another state, with opposed spins and no net moment, has a gap that is 0.32 eV wider."]}, "run_times": {"this_property": ["Drawing of randomly displaced supercells: 2 s on 4 vCPUs (AMD EPYC).", "r²SCAN+U single point, 74 runs (spin-polarised): from 22 s (60 atoms, 2×2×2 k-mesh) to 2.7 min (60 atoms, 3×3×3 k-mesh) on 16 vCPUs, summing to 60 min.", "PBEsol+U single point (20 atoms, 36 k-points, spin-polarised): 20 s on 4 vCPUs (AMD EPYC).", "PBEsol+U single point (20 atoms, 168 k-points, spin-polarised): 21 s on 16 vCPUs (AMD EPYC).", "PBEsol+U relaxation (20 atoms, 36 k-points, spin-polarised, 5 steps): 13 s on 16 vCPUs (AMD EPYC).", "PBEsol+U single point with band energies, 3 runs (20 atoms, 168 k-points, spin-polarised): from 20 s (bands at 30 k-points) to 33 s (bands at 147 k-points) on 16 vCPUs (AMD EPYC), summing to 80 s.", "PBEsol+U DFPT permittivity and Born charges with their ground state (20 atoms, 54 k-points, 288-point k-mesh for the field's response in a reduced basis, spin-polarised): 4.9 min on 32 vCPUs (AMD EPYC).", "phono3py and FourPhonon, phonon Boltzmann transport with three-phonon scattering and randomly sampled four-phonon processes, after a fit of force constants to given forces (20 atoms, 375 three-phonon q-points): 4.4 min on 16 vCPUs (AMD EPYC).", "Together these used 20 vCPU-hours."]}}